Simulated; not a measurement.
{"formula": "NbMnRu2", "space_group": "Fm-3m", "property": "relaxed structure and formation energy", "method": {"name": "r²SCAN", "program": "dft", "known_error": "On magnetic metals in our tests, it missed measured formation enthalpies by 0.08 eV per atom and volumes by 2% on average. Its competing phases and elements may have used any of our builds. Put on one zero, their energies agreed within 0.13 meV per atom in nine of ten, but about one magnetic run in fifty ended in another state."}, "notes": ["A learned potential took the relaxation's first steps, and DFT finished it. No distortion of lower symmetry was looked for, except any that an order of spins or orbitals brings, so the crystal may be unstable against one.", "The hull is built from a list of measured and predicted phases of these elements, in the same method. Most of those were relaxed by a learned potential and then loosely by DFT, which in a few left the potential's cell as it was.", "In our tests the cohesive energies of 22 transition metals missed by 0.4 eV per atom on average, and a compound carries its elements' errors in proportion.", "The states at the Fermi level are averaged over about 0.1 eV.", "The formation energy is relative to bcc Nb, antiferromagnetic δ-Mn (lower in r²SCAN than its usual form) and hcp Ru.", "Our list of phases has no other structure of this formula, so none was compared.", "The relaxed crystal is itself among the listed phases, one from the Materials Project.", "r²SCAN can give a metal moments that are too large, or that the real one lacks, and can choose the wrong order."], "caution": "Some of these results are doubtful; see the notes after them.", "values": {"formation_energy_eV_per_atom": -0.312, "energy_above_hull_meV_per_atom": 0, "cohesive_energy_eV_per_atom": 5.88, "band_gap_eV": 0.0, "states_at_fermi_level_per_eV_per_atom": 0.77, "unenhanced_sommerfeld_coefficient_mJ_per_K2_per_mol_of_atoms": 1.81, "density_g_per_cm3": 9.82, "volume_Å3_per_atom": 14.79, "magnetic_order": "antiferromagnetic", "kind_of_order_is_decided_in_this_method": false, "net_moment_μB_per_formula_unit": 0.0, "dimensions_of_bonding": 3, "is_polar": false, "nearest_neighbours_Å": {"Mn–Ru": 2.68, "Nb–Ru": 2.68}, "neighbours": {"Nb": "8 Ru at 2.68 Å and 6 Mn at 3.09 Å", "Mn": "8 Ru at 2.68 Å and 6 Nb at 3.09 Å", "Ru": "4 Mn at 2.68 Å, 4 Nb at 2.68 Å and 6 Ru at 3.09 Å"}, "lowest_mixture_of_other_formulas": [{"formula": "Nb3Ru5", "space_group": "Pbam", "share_of_atoms": 0.667, "formation_energy_eV_per_atom": -0.292, "structure_is_from": "our own calculations"}, {"formula": "Mn3Ru", "space_group": "P4/mmm", "share_of_atoms": 0.333, "formation_energy_eV_per_atom": -0.151, "structure_is_from": "our own calculations"}], "energy_above_that_mixture_meV_per_atom": -67}, "structure": {"cell": {"a": 6.186}, "sites": [["Nb", "4a", 0, 0, 0], ["Mn", "4b", 0.5, 0.5, 0.5], ["Ru", "8c", 0.25, 0.25, 0.25]], "relaxed_in": "r²SCAN", "before_relaxation": {"source": "a calculated one from the Materials Project", "space_group": "Fm-3m", "cell": {"a": 6.201}, "sites": [["Nb", "4a", 0, 0, 0], ["Mn", "4b", 0.5, 0.5, 0.5], ["Ru", "8c", 0.25, 0.25, 0.25]]}}, "notes_on_the_results": {"notes": ["The magnetic order is undecided, since the lowest states are too close to rank with confidence.", "In its magnetic order, a distortion strains the crystal by up to 0.5%, which is averaged out in the structure that is given."]}, "run_times": {"relaxation_and_ground_state": ["The learned potential PET-OMat, first guess at the structure, which DFT may not use (4 atoms): 12 s on 4 vCPUs (AMD EPYC).", "r²SCAN single point, 6 runs (spin-polarised): from 6 s (4 atoms, 6×6×6 k-mesh) to 16 s (16 atoms, 128 k-points, light settings) on 4 vCPUs (AMD EPYC), summing to 58 s.", "r²SCAN single point, 2 runs (spin-polarised): 13 s (16 atoms, 128 k-points, light settings) and 22 s (8 atoms, 2,048 k-points) on 16 vCPUs (AMD EPYC).", "r²SCAN relaxation (4 atoms, 9×9×9 k-mesh, spin-polarised, 4 steps): 9 s on 4 vCPUs (AMD EPYC).", "r²SCAN relaxation, 3 runs (spin-polarised): from 7 s (4 atoms, 15×15×15 k-mesh, 3 steps) to 8 s (8 atoms, 392 k-points, 4 steps) on 16 vCPUs (AMD EPYC), summing to 22 s.", "r²SCAN single point with band energies (8 atoms, 2,048 k-points, bands at 213 k-points, spin-polarised): 31 s on 16 vCPUs (AMD EPYC).", "Together these used 29 vCPU-minutes."]}}